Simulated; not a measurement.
{"material": "amorphous SiO₂/largely crystalline HfO₂ with an oxide layer of 75% Tc and 25% Be", "family": "dipole layers between amorphous silica and largely crystalline hafnia", "design": {"dopant": "Be", "codopant": "Tc", "share": 75}, "added_cations_1e14_per_cm2": {"Be": 1.81, "Tc": 5.44}, "method": "Learned potentials made this structure. NEP89 quenched the two films, and PET-MAD relaxed them, and then, with every mass set to 25 u, melted the middle of the stack at 5000 K, held it at 3200 K for 4.5 ps, cooled it to 1400 K in 9 ps and then to 100 K, and relaxed it. r²SCAN at 500 eV (PAW, Γ point, dipole correction) then relaxed it for up to 12 steps, towards 0.12 eV/Å. Atoms tagged 0 stayed where the potentials put them, and those tagged 2 moved as one body. The undoped stacks' and crystalline oxides' values were calculated beforehand in the DFT code, with the same PAW files. A threshold shift is the vacuum step of a blank, which is the same stack with a layer of HfO₂, less this stack's. In trials with Tc alone, no chain of bonds joined the silica to the hafnia in 8 of 11 cells. The shift of such a cell is that of two separate faces with the oxide between them, and not of a bonded gate stack.", "check_against_measurements": "This method missed its check: for six elements, differences between mean shifts were 0.32 V off, where 0.25 was allowed and predicting no change gives 0.44. That supports a large change's direction, and not its size. The other quantities are unchecked. No measured shift was compared for Be. No measured shift was compared for Tc.", "limits": "There is no silicon channel, gate metal or fixed charge, and the layer was put at the interface by hand. The potentials have no explicit long-range electrostatics. PET-MAD's energies favour large dipoles more than r²SCAN's do, so it probably exaggerates differences between layers. The slab's free faces can set its gap. The melt's height is fixed by an assumed volume for each oxide, which the added thickness mostly repeats.", "note": "This is one small glass. Its step scatters from glass to glass by 0.6 to 1.2 V, depending on the layer, so only the mean of many is a prediction. A state's shares are as the DFT code divides it among the atoms, and another division would give other shares.", "zero_of_the_shifts": "The blank only adds HfO₂ to HfO₂, which should shift nothing, yet its vacuum step lies 0.26 ± 0.05 V from that of the stack with no layer, for an unknown cause. So the zero of these shifts is unsure by about that much, and those from the blank were mostly more negative than the measured ones.", "r2SCAN": {"vacuum_step_hafnia_less_silica_eV": -1.189, "slab_gap_eV": 0.249, "highest_filled_state_shares": {"Si": 0.0, "O": 0.95, "Hf": 0.04, "Be": 0.0, "Tc": 0.01}, "lowest_empty_state_shares": {"Si": 0.0, "O": 0.46, "Hf": 0.03, "Be": 0.0, "Tc": 0.51}, "threshold_shift_V": 0.337, "largest_force_left_eV_per_angstrom": 0.102, "dopants": {"Be": {"effective_coordination_number": 2.72, "oxygen_bond_angstrom": 1.513, "share_of_its_oxygens_on_Si": 0.33, "share_of_its_oxygens_on_Hf": 0.17}, "Tc": {"effective_coordination_number": 4.01, "oxygen_bond_angstrom": 1.723, "share_of_its_oxygens_on_Si": 0.0, "share_of_its_oxygens_on_Hf": 0.48}}, "Si_O_Si_bridges": 47, "oxygens_on_one_Si": 2, "O_O_bonds": 0}, "structure_from_the_learned_potentials": {"cell_angstrom": [10.5, 10.5, 31.0], "elements": "Si O Si O O O O O O Si O O O O Si Si O Si O Si O O O O Si O Si Si O O Si O O Si Si Si O O O Si O Si O O O Si Si Si Si O O O O O O O O O O O Si Si O O Si O O Si O O O O O O O Hf Hf O O Hf O O O Hf O O Hf O Hf O O Hf O Hf O O Hf Hf O O Hf O O Hf O O O O Hf Hf Hf O O O O O Hf O Hf O O O O O O O O Hf Hf O O O Hf Hf Hf O O O O O O Hf Hf O O O O O O O Be O O Tc Tc O Be Tc O O Tc O O O O O O O O O Tc Tc O O O", "tags": "0001010000110101000111100111100111110110010100100001100100011101111000111121211111212121212121111122121121212222111221222221121112212212122212221111111111111111111111111111111", "positions_angstrom": [[9.522, 5.212, 6.328], [1.116, 10.161, 7.538], [8.882, 2.516, 6.321], [1.229, 9.649, 11.775], [2.77, 6.05, 5.495], [8.3, 2.77, 12.364], [8.828, 3.955, 5.544], [6.67, 3.954, 8.894], [2.35, 8.626, 5.613], [1.227, 9.735, 5.949], [0.434, 7.205, 12.349], [9.087, 5.342, 12.388], [7.623, 1.512, 6.054], [4.567, 8.354, 9.924], [9.323, 7.994, 6.267], [3.302, 4.529, 9.064], [2.025, 3.406, 5.233], [4.542, 7.228, 8.778], [2.175, 1.933, 7.284], [3.768, 1.065, 10.678], [8.52, 1.071, 10.514], [0.797, 1.808, 9.493], [2.668, 2.093, 11.345], [5.944, 7.46, 7.96], [6.15, 8.318, 6.58], [4.004, 10.289, 11.651], [9.404, 6.858, 11.893], [10.254, 7.97, 9.343], [3.036, 0.53, 9.296], [8.635, 5.38, 7.695], [1.447, 2.0, 5.826], [7.34, 9.252, 10.37], [5.312, 1.712, 10.606], [7.217, 9.038, 11.987], [9.258, 3.894, 11.665], [1.413, 2.857, 10.617], [1.71, 0.561, 5.106], [4.207, 3.238, 9.185], [5.726, 8.456, 12.309], [3.375, 7.465, 6.064], [9.518, 6.581, 5.485], [8.568, 1.152, 12.167], [7.717, 8.217, 6.16], [4.198, 5.812, 9.478], [3.365, 7.484, 7.689], [2.111, 4.739, 6.209], [1.524, 8.117, 11.522], [8.258, 4.146, 8.671], [6.875, 0.624, 7.22], [3.033, 4.495, 7.505], [9.944, 7.774, 7.774], [7.465, 0.013, 12.668], [0.291, 3.328, 11.672], [5.924, 9.937, 6.672], [8.842, 2.826, 7.919], [9.855, 9.499, 9.682], [4.935, 7.755, 5.608], [0.576, 4.932, 6.707], [10.242, 9.147, 5.579], [1.275, 7.777, 9.911], [8.425, 10.224, 9.635], [5.678, 2.66, 9.287], [5.98, 1.523, 8.212], [9.338, 6.974, 10.259], [4.338, 8.71, 11.481], [8.923, 4.189, 10.115], [8.321, 7.935, 12.485], [1.67, 0.915, 8.436], [10.326, 1.927, 5.949], [8.086, 10.448, 8.065], [1.974, 4.246, 9.939], [3.071, 7.803, 11.962], [0.895, 1.643, 17.786], [6.884, 0.667, 16.43], [1.345, 4.631, 25.89], [1.059, 10.188, 20.429], [8.35, 6.076, 24.36], [3.435, 1.953, 14.402], [8.194, 3.61, 22.017], [10.22, 7.624, 21.759], [8.57, 6.422, 22.224], [2.638, 1.184, 19.957], [6.594, 2.241, 23.884], [9.933, 2.372, 21.837], [1.339, 2.188, 25.827], [1.669, 9.036, 18.979], [3.094, 3.484, 25.466], [10.179, 1.36, 19.975], [6.595, 3.49, 25.47], [9.835, 3.737, 20.168], [4.848, 9.882, 25.887], [3.122, 2.249, 21.683], [10.092, 7.483, 23.869], [3.124, 7.489, 21.77], [8.373, 1.092, 22.229], [1.376, 6.277, 22.196], [6.387, 1.265, 18.321], [5.899, 9.469, 16.326], [6.598, 10.21, 24.073], [8.351, 9.888, 25.884], [6.588, 2.084, 21.679], [3.098, 4.954, 24.075], [7.432, 5.599, 17.334], [2.852, 2.436, 18.338], [10.095, 10.21, 24.063], [6.602, 5.562, 20.154], [3.093, 2.233, 23.879], [1.336, 3.544, 21.782], [4.848, 0.825, 24.364], [10.098, 8.737, 25.453], [1.346, 0.822, 24.352], [10.087, 2.237, 23.873], [1.26, 1.037, 22.189], [8.63, 10.432, 18.276], [4.583, 8.597, 20.725], [8.346, 2.195, 25.836], [4.848, 6.073, 24.363], [8.854, 2.8, 17.614], [3.1, 8.736, 25.457], [6.608, 7.489, 23.878], [3.102, 7.482, 23.874], [3.1, 10.206, 24.066], [4.842, 4.634, 25.895], [6.905, 2.622, 19.759], [5.419, 9.908, 18.122], [1.348, 7.44, 25.822], [4.777, 1.046, 22.209], [1.33, 4.981, 20.415], [8.363, 5.145, 20.762], [8.358, 7.445, 25.835], [6.597, 4.961, 24.081], [5.498, 4.682, 15.655], [8.346, 0.829, 24.358], [1.347, 6.068, 24.356], [4.753, 5.052, 20.507], [4.841, 2.191, 25.84], [3.151, 3.685, 19.935], [4.853, 7.441, 25.833], [8.348, 4.639, 25.891], [10.097, 4.955, 24.07], [4.649, 6.184, 22.194], [6.603, 8.738, 25.463], [10.094, 3.485, 25.462], [1.349, 9.882, 25.877], [9.731, 0.188, 15.749], [0.29, 4.872, 15.811], [10.352, 8.466, 17.21], [2.785, 0.635, 16.688], [7.123, 8.712, 21.781], [1.658, 6.579, 17.629], [1.162, 8.028, 18.041], [10.18, 6.247, 20.214], [5.428, 7.39, 16.403], [1.806, 5.347, 16.341], [3.046, 0.458, 15.014], [4.796, 5.29, 18.265], [0.658, 10.478, 12.849], [6.27, 9.024, 20.396], [1.606, 8.807, 21.799], [2.972, 6.21, 20.207], [10.177, 2.64, 18.607], [7.03, 8.098, 19.212], [9.942, 0.795, 12.862], [6.527, 0.29, 20.251], [2.784, 3.928, 16.698], [4.42, 9.839, 14.915], [9.828, 9.218, 20.738], [4.725, 2.169, 17.937], [1.018, 3.952, 18.519], [4.938, 3.459, 21.686], [9.092, 9.615, 16.848], [5.807, 5.737, 16.919], [1.616, 10.376, 14.238], [7.803, 8.63, 16.142], [2.555, 6.128, 15.067]]}, "structure_after_r2SCAN": {"cell_angstrom": [10.5, 10.5, 31.0], "elements": "Si O Si O O O O O O Si O O O O Si Si O Si O Si O O O O Si O Si Si O O Si O O Si Si Si O O O Si O Si O O O Si Si Si Si O O O O O O O O O O O Si Si O O Si O O Si O O O O O O O Hf Hf O O Hf O O O Hf O O Hf O Hf O O Hf O Hf O O Hf Hf O O Hf O O Hf O O O O Hf Hf Hf O O O O O Hf O Hf O O O O O O O O Hf Hf O O O Hf Hf Hf O O O O O O Hf Hf O O O O O O O Be O O Tc Tc O Be Tc O O Tc O O O O O O O O O Tc Tc O O O", "tags": "0001010000110101000111100111100111110110010100100001100100011101111000111121211111212121212121111122121121212222111221222221121112212212122212221111111111111111111111111111111", "positions_angstrom": [[9.522, 5.212, 6.328], [1.116, 10.161, 7.538], [8.882, 2.516, 6.321], [1.274, 9.683, 11.819], [2.77, 6.05, 5.495], [8.284, 2.806, 12.348], [8.828, 3.955, 5.544], [6.67, 3.954, 8.894], [2.35, 8.626, 5.613], [1.227, 9.735, 5.949], [0.422, 7.25, 12.35], [9.097, 5.369, 12.383], [7.623, 1.512, 6.054], [4.565, 8.36, 9.921], [9.323, 7.994, 6.267], [3.307, 4.533, 9.058], [2.025, 3.406, 5.233], [4.542, 7.228, 8.778], [2.175, 1.933, 7.284], [3.77, 1.078, 10.661], [8.463, 1.104, 10.482], [0.793, 1.811, 9.491], [2.653, 2.093, 11.333], [5.944, 7.46, 7.96], [6.15, 8.318, 6.58], [4.006, 10.309, 11.643], [9.399, 6.889, 11.888], [10.25, 7.996, 9.342], [3.038, 0.532, 9.29], [8.635, 5.38, 7.695], [1.447, 2.0, 5.826], [7.332, 9.268, 10.374], [5.309, 1.732, 10.606], [7.206, 9.059, 11.988], [9.26, 3.921, 11.659], [1.407, 2.871, 10.599], [1.71, 0.561, 5.106], [4.205, 3.238, 9.174], [5.715, 8.488, 12.314], [3.375, 7.465, 6.064], [9.518, 6.581, 5.485], [8.528, 1.19, 12.127], [7.717, 8.217, 6.16], [4.205, 5.812, 9.48], [3.365, 7.484, 7.689], [2.111, 4.739, 6.209], [1.522, 8.152, 11.531], [8.258, 4.146, 8.671], [6.875, 0.624, 7.22], [3.033, 4.495, 7.505], [9.944, 7.774, 7.774], [7.447, 0.044, 12.663], [0.291, 3.345, 11.666], [5.924, 9.937, 6.672], [8.842, 2.826, 7.919], [9.85, 9.526, 9.696], [4.935, 7.755, 5.608], [0.576, 4.932, 6.707], [10.242, 9.147, 5.579], [1.268, 7.822, 9.922], [8.412, 10.235, 9.631], [5.678, 2.666, 9.277], [5.98, 1.523, 8.212], [9.335, 7.002, 10.259], [4.332, 8.726, 11.474], [8.932, 4.207, 10.11], [8.307, 7.955, 12.488], [1.67, 0.915, 8.436], [10.326, 1.927, 5.949], [8.086, 10.448, 8.065], [1.977, 4.254, 9.932], [3.069, 7.821, 11.963], [0.699, 1.905, 17.671], [6.793, 1.124, 16.483], [1.163, 4.904, 25.85], [0.857, 10.428, 20.396], [8.168, 6.349, 24.32], [3.866, 2.466, 13.959], [8.08, 3.912, 22.029], [10.024, 7.864, 21.724], [8.374, 6.693, 22.16], [2.415, 1.516, 19.867], [6.411, 2.513, 23.844], [9.764, 2.647, 21.825], [1.156, 2.46, 25.787], [1.372, 9.408, 18.819], [2.912, 3.756, 25.426], [9.946, 1.575, 19.925], [6.413, 3.763, 25.43], [9.633, 3.97, 20.062], [4.666, 10.154, 25.847], [2.952, 2.532, 21.638], [9.91, 7.756, 23.829], [2.966, 7.77, 21.742], [8.206, 1.376, 22.182], [1.206, 6.548, 22.148], [6.26, 1.712, 18.342], [5.862, 9.916, 16.321], [6.416, 10.483, 24.033], [8.169, 10.161, 25.844], [6.421, 2.381, 21.673], [2.916, 5.227, 24.035], [7.329, 5.968, 17.4], [2.71, 2.788, 18.301], [9.913, 10.482, 24.023], [6.429, 5.901, 20.134], [2.911, 2.506, 23.839], [1.142, 3.822, 21.725], [4.666, 1.097, 24.324], [9.916, 9.01, 25.413], [1.164, 1.094, 24.312], [9.905, 2.51, 23.833], [1.075, 1.31, 22.126], [8.827, 10.509, 18.08], [4.354, 8.944, 20.633], [8.164, 2.468, 25.796], [4.666, 6.345, 24.323], [8.662, 2.965, 17.665], [2.917, 9.008, 25.417], [6.426, 7.761, 23.838], [2.92, 7.754, 23.834], [2.918, 10.479, 24.026], [4.66, 4.906, 25.855], [6.861, 3.024, 19.796], [5.286, 10.343, 18.097], [1.166, 7.713, 25.782], [4.585, 1.333, 22.149], [1.181, 5.284, 20.388], [8.174, 5.396, 20.706], [8.176, 7.717, 25.795], [6.415, 5.233, 24.041], [5.424, 5.138, 15.641], [8.164, 1.101, 24.318], [1.165, 6.34, 24.316], [4.594, 5.361, 20.468], [4.659, 2.463, 25.8], [2.973, 4.019, 19.91], [4.671, 7.714, 25.793], [8.165, 4.911, 25.851], [9.915, 5.227, 24.03], [4.483, 6.474, 22.146], [6.421, 9.011, 25.423], [9.911, 3.757, 25.422], [1.167, 10.154, 25.837], [9.705, 0.647, 15.562], [0.186, 5.184, 15.748], [10.476, 8.733, 16.678], [2.8, 1.602, 16.338], [6.872, 9.041, 21.693], [1.497, 6.871, 17.633], [1.036, 8.369, 17.84], [9.995, 6.484, 20.17], [5.408, 7.836, 16.424], [1.681, 5.712, 16.288], [3.219, 1.155, 14.743], [4.656, 5.739, 18.225], [0.74, 10.705, 12.713], [6.041, 9.382, 20.304], [1.445, 9.068, 21.713], [2.802, 6.524, 20.164], [10.049, 2.823, 18.601], [6.784, 8.436, 19.13], [9.919, 0.824, 12.775], [6.364, 0.665, 20.214], [2.688, 4.338, 16.698], [4.419, 10.36, 14.914], [9.633, 9.483, 20.734], [4.621, 2.66, 18.06], [0.869, 4.164, 18.487], [4.769, 3.744, 21.622], [9.182, 9.907, 16.543], [5.726, 6.168, 16.924], [1.808, 11.099, 13.938], [7.76, 9.087, 15.894], [2.424, 6.526, 15.034]]}, "run_times": ["melt and quench of 2 cells with the learned potential PET-MAD, 64 runs (175 atoms): 2,237 to 7,540 s each on 4 vCPUs (AMD EPYC, Intel Xeon).", "r²SCAN relaxation, 126 runs (175 atoms): 213 to 1,659 s each on 16 vCPUs (AMD EPYC, Intel Xeon).", "HSE06 single point, 3 runs (175 atoms): 982 to 1,616 s each on 16 vCPUs (AMD EPYC, Intel Xeon)."]}